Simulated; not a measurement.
{"formula": "SiC", "space_group": "P6_3mc", "property": "barrier to an ion's migration", "of": {"ion": "C", "charge": -4, "mechanism": "vacancy", "path": "the easiest"}, "method": {"name": "r²SCAN in a supercell, on paths from nudged elastic bands in the learned potential PET-MAD", "program": "Our DFT code, with UPET 0.3.1 and ASE 3.30 for the paths", "known_error": "Ions with a charge of over 2, whose supercells err more, weren't tested against measurements, but plain r²SCAN missed 15 measured barriers of other vacancies by 0.12 eV on average."}, "notes": ["The remaining notes are on the crystal's structure and ground state.", "The gap in r²SCAN is typically 20 to 30% too narrow, by our tests."], "caution": "Some of these results are doubtful; see the notes after them.", "structure": {"cell": {"a": 3.075, "c": 5.048}, "sites": [["Si", "2b", "1/3", "2/3", 0], ["C", "2b", "1/3", "2/3", 0.3758]], "relaxed_in": "r²SCAN", "starting_structure": "a measured one from the Crystallography Open Database"}, "values": {"barrier_eV": null}, "ground_state": {"method": "r²SCAN", "program": "our DFT code", "energy_above_hull_meV_per_atom": 0, "magnetic_order": "none"}, "notes_on_the_results": {"notes": ["No barrier is given, since with the charge of C as a simple ion, the vacancy's supercell has an empty level that is no higher than the top of the crystal's valence band, so the vacancy wouldn't keep that charge in r²SCAN.", "The search ran in the learned potential PET-MAD, in a supercell of 72 atoms that repeats every 9.2 Å, with the crystal's lattice held. The vacancy is made by removing C⁴⁻, against a uniform background charge. C has covalent bonds here, so a real vacancy may take a lower charge.", "Energies are counted from the vacancy's lowest form, and the potential's values, with the same correction for the cell's size, are in brackets. Those values and all of the potential's other figures below come from structures that the potential relaxed and DFT didn't. The hop calculated in r²SCAN is one of 3.08 Å along a, with its saddle at 4.23 eV (4.32).", "The potential's own energies, on structures that it relaxed and DFT didn't, give 4.32 eV. Taken as they stand, DFT's give a path in the ab plane at 4.23 eV, which includes +0.16 eV for the cell's size, from structures that the potential relaxed and DFT didn't. That figure fails a check, so it may be far off, and doesn't count as a value.", "In the supercell the potential has 4.16 eV for the saddle that limits its own easiest path, and on the same structures, with no atom moved, a second potential, PET-OMat, has 4.15 eV.", "The remaining notes are on the crystal's structure and ground state.", "Another structure of this formula is level with the crystal within the error of its estimate. The estimate rests on a stored DFT result in VASP's r²SCAN, shifted by a fit to the scale of our DFT code's r²SCAN. Only the shift depends on a structure that a learned potential relaxed."]}, "run_times": {"this_property": ["The learned potential PET-MAD, relaxations and nudged elastic bands for a vacancy's hops, then single points of the smaller cell in PET-OMat (71 atoms, at least 2 paths, minima and saddles relaxed again with 215 atoms): 3.6 min on 16 vCPUs (AMD EPYC).", "The learned potential PET-MAD, finite-difference Hessian to precondition DFT's steps, 2 runs (71 atoms): 47 to 49 s each on 4 vCPUs (AMD EPYC).", "Our DFT code, r²SCAN single point, 12 runs (71 atoms, 1 k-point, charged cell): 8 to 13 s each on 4 vCPUs (AMD EPYC), summing to 2.2 min.", "Together these used 72 vCPU-minutes."]}}